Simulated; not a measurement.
{"material": "Pm-3n Nb₃Pt(110) on Pm-3m BaMoO₃(110)", "family": "joints between two conductors", "design": {"substrate": "BaMoO3", "film": "Nb3Pt", "fit": 1}, "method": "One abrupt interface between two stoichiometric slabs in vacuum, at 0 K, with the film strained to the substrate. Indices are on the axes of each space group's standard setting. Each crystal was relaxed beforehand in r²SCAN+rVV10 in VASP. The learned potential PET-MAD ranked its faces and endings, and with D3 chose the arrangement, and but for magnetic metals and some other magnets set the film's thinning and inner displacements and each slab's far face, which DFT holds as they are. r²SCAN+rVV10 in our DFT code (PAW, 480 eV, dipole correction) relaxed up to 6 Å on each side of the interface, and the same atoms of each slab alone, for up to three pairs of endings. The values are those of the pair with the highest work of separation less the cost of its two cuts, which is the potential's less what the bare slabs gain in DFT.", "check_against_measurements": {"summary": "The works were compared with published values for 30 pairs. The 6 pairs of solid elements, whose values rest on estimated surface energies, were 0.27 J/m² off (root mean square), but the 24 of a metal on a carbide, nitride or boride, mostly measured as liquid drops and then raised by 28% (the median by which the solid metals' calculated surface energies exceed their liquids' measured surface tensions), were 1.3 J/m² too high on average, and their differences hardly beat predicting none (1.15 against 1.26 J/m²). The work functions of 41 faces, nearly all of elements, were 0.31 eV off, and 0.11 eV too low on average. Works between other compounds, and the distance, are unchecked. About a fifth of the library was added after this comparison: most of its magnets, ordered alloys and semimetals, every crystal of over 24 atoms, and those with Pr, Nd or a noble gas.", "properties": {"work of separation": {"bar": "missed, with an error in a change of 1.18 J/m², against a bar of 0.45 and 1.44 for predicting no change", "least_change_taken_as_resolved": "1.45 J/m²"}, "contact potential": {"bar": "missed, with an error in a change of 0.41 eV, against a bar of 0.30 and 0.82 for predicting no change", "least_change_taken_as_resolved": "0.45 eV"}}}, "warnings": ["Nothing tests how far the two crystals would react in time, or whether this interface could be grown. Other faces, endings or oxygen contents can give very different values."], "caution": "Some of these results are doubtful; see the notes after them.", "substrate": {"formula": "BaMoO3", "space_group": "Pm-3m", "lattice_lengths_A": [4.03, 4.03, 4.03], "face": "(110)", "cells_in_the_ending": 1, "outer_planes_before_relaxing": "O, BaMoO at 1.4 Å, O₂ at 2.8 Å (the cut goes through a plane of O₂, and leaves it partly filled, with O)", "on_the_relaxed_bare_face": "each element's outermost atom lies at a depth of 0.0 Å for O, 1.1 Å for Ba and 1.3 Å for Mo", "bare_work_function_eV": 3.44}, "film": {"formula": "Nb3Pt", "space_group": "Pm-3n", "lattice_lengths_A": [5.159, 5.159, 5.159], "face": "(110)", "cells_in_the_ending": 1, "outer_planes_before_relaxing": "Nb₂, Nb₂ at 0.9 Å, Pt₂ at 1.8 Å, Nb₂ at 2.7 Å", "on_the_relaxed_bare_face": "each element's outermost atom lies at a depth of 0.0 Å for Nb and 1.7 Å for Pt", "note": "The lattice lengths are the unstrained crystal's, and the bare levels the strained film's.", "bare_work_function_eV": 4.19}, "fit": "2 cells of Nb₃Pt(110) on 3 of BaMoO₃(110), with [1-10] along [1-11], in 68.9 Å² and 139 atoms; the film is strained by −4.3% and −4.3% in the plane and +4.8% along its normal", "values": {"work_of_separation_J_per_m2": 3.34, "shortest_distance_across_A": 1.99, "contact_potential_eV": 0.75}, "standard_errors": {}, "definitions": {"work_of_separation_J_per_m2": "The energy to part the interface into two relaxed slabs, with the film still strained.", "shortest_distance_across_A": "The shortest distance between an atom of the substrate and one of the film.", "contact_potential_eV": "The film's work function less the substrate's, on the bare faces that join."}, "search": ["the learned potential PET-MAD, with D3's dispersion, relaxed 30 placings of 3 pairs of endings, and has a work of separation of 3.31 J/m² for this one", "BaMoO₃ ends, before relaxing and in one cell of its face, in O, BaMoO at 1.4 Å, O₂ at 2.8 Å (the cut goes through a plane of O₂, and leaves it partly filled, with O)", "Nb₃Pt ends, before relaxing and in one cell of its face, in Nb₂, Nb₂ at 0.9 Å, Pt₂ at 1.8 Å, Nb₂ at 2.7 Å"], "other_endings": ["in the same DFT with Nb₃Pt ending in Nb₂, Pt₂ at 0.9 Å, Nb₂ at 1.8 Å, Nb₂ at 2.7 Å, which ranks 1.08 J/m² behind: contact potential +0.19 eV and work of separation 2.30 J/m², with a bare work function of 3.63 eV for Nb₃Pt and Nb–O nearest across (its joined cell's furthest atom, of Ba, moved 0.31 Å)", "in the same DFT with Nb₃Pt ending in Pt₂, Nb₂ at 0.9 Å, Nb₂ at 1.8 Å, Nb₂ at 2.7 Å, which ranks 1.41 J/m² behind: contact potential +1.53 eV and work of separation 1.90 J/m², with a bare work function of 4.97 eV for Nb₃Pt and Nb–O nearest across (its joined cell's furthest atom, of Pt, moved 0.69 Å)"], "bonding": "shortest distance across 1.99 Å (Nb–O, the film's atom first); contacts within 1.17 times their covalent radii and 0.7 Å of both atoms' shortest: Nb–O 11.6 per nm² at 1.99–2.26 Å, Nb–Mo 1.5 per nm² at 2.62 Å", "structure": {"cell_A": [[4.03, 5.699, 0.0], [-8.06, 5.699, 0.0], [0.0, 0.0, 43.2]], "symbols": "O Ba Mo O O O Ba Mo O O O Ba Mo O O O Ba Mo O O O Ba Mo O O O Ba Mo O O O Ba Mo O O O Ba Mo O O O Ba Mo O O O Ba Mo O O O Ba Mo O O O Ba Mo O O O Ba Mo O O O Ba Mo O O O Ba Mo O O Nb Nb Pt Pt Nb Nb Nb Nb Nb Nb Pt Pt Nb Nb Nb Nb Nb Nb Pt Pt Nb Nb Nb Nb Nb Nb Pt Pt Nb Nb Nb Nb Nb Nb Pt Pt Nb Nb Nb Nb Nb Nb Pt Pt Nb Nb Nb Nb Nb Nb Pt Pt Nb Nb Nb Nb Nb Nb Pt Pt Nb Nb Nb Nb", "substrate_atoms": 75, "positions_from_the_learned_potential_A": [[-2.01, 9.94, 7.05], [-4.03, 5.76, 8.28], [-2.02, 8.72, 8.34], [-4.03, 8.56, 8.38], [-2.01, 7.08, 9.71], [-2.01, 9.9, 9.87], [-4.03, 8.52, 11.22], [-2.02, 5.7, 11.2], [-4.03, 5.7, 11.18], [-2.02, 9.97, 12.63], [-2.02, 7.12, 12.63], [-4.03, 5.7, 14.06], [-2.02, 8.55, 14.06], [-4.03, 8.55, 14.06], [-2.02, 7.12, 15.47], [-6.05, 4.29, 15.47], [-4.08, 8.53, 16.9], [-2.01, 5.68, 16.88], [-4.04, 5.67, 16.9], [-2.08, 9.94, 18.26], [-2.07, 7.07, 18.31], [-3.95, 5.65, 19.66], [-2.13, 8.51, 19.68], [-4.04, 8.48, 19.89], [-5.91, 4.37, 21.2], [2.02, 4.24, 7.05], [-0.0, 0.06, 8.28], [2.01, 3.03, 8.34], [0.0, 2.86, 8.38], [-6.04, 7.08, 9.71], [2.02, 4.2, 9.87], [-0.0, 2.82, 11.22], [-6.05, 5.7, 11.2], [-0.0, 0.0, 11.18], [2.02, 4.27, 12.63], [-6.04, 7.12, 12.63], [0.0, 0.0, 14.06], [2.02, 2.85, 14.06], [-0.0, 2.85, 14.06], [-6.04, 7.13, 15.5], [2.02, 4.29, 15.47], [0.03, 2.82, 16.95], [-6.05, 5.7, 16.92], [-8.06, 5.7, 16.9], [2.02, 4.18, 18.3], [-6.04, 7.05, 18.44], [-4.09, 11.24, 19.67], [-6.0, 8.45, 20.0], [0.02, 2.72, 20.05], [1.98, 4.62, 21.18], [-2.01, 4.24, 7.05], [-0.0, 5.76, 8.28], [-2.02, 3.03, 8.34], [-4.03, 2.86, 8.38], [2.02, 7.08, 9.71], [-2.01, 4.2, 9.87], [-0.0, 8.52, 11.22], [2.01, 5.7, 11.2], [-0.0, 5.7, 11.18], [-2.02, 4.27, 12.63], [-2.02, 1.42, 12.63], [-0.0, 5.7, 14.06], [-2.02, 2.85, 14.06], [0.0, 8.55, 14.06], [-2.0, 1.44, 15.49], [-2.01, 4.28, 15.46], [0.01, 8.54, 16.87], [2.03, 5.7, 16.9], [0.01, 5.7, 16.86], [-1.94, 4.21, 18.27], [2.06, 7.06, 18.43], [0.05, 5.55, 19.55], [-2.02, 2.82, 19.87], [-4.05, 2.89, 19.49], [-1.88, 4.95, 21.16], [0.52, 4.77, 36.15], [-4.5, 10.51, 36.14], [-5.99, 8.4, 35.23], [2.0, 6.88, 35.25], [-0.48, 3.37, 34.37], [-7.54, 6.22, 34.35], [2.03, 4.79, 33.38], [0.02, 6.22, 33.38], [-1.48, 1.97, 32.48], [-6.55, 7.62, 32.48], [-4.01, 11.21, 31.49], [0.02, 4.08, 31.49], [1.53, 6.22, 30.54], [-5.53, 9.06, 30.54], [0.02, 1.95, 29.6], [-2.0, 3.37, 29.6], [0.52, 4.79, 28.67], [-4.51, 10.5, 28.66], [-6.03, 8.36, 27.69], [2.03, 6.93, 27.69], [-0.48, 3.36, 26.73], [-7.54, 6.21, 26.69], [2.05, 4.82, 25.75], [0.0, 6.2, 25.77], [-1.5, 1.88, 24.87], [-6.52, 7.68, 24.87], [-4.02, 11.24, 23.81], [0.08, 4.14, 23.93], [1.54, 6.2, 22.62], [-5.56, 9.16, 22.75], [0.03, 2.06, 22.06], [-2.11, 3.5, 22.51], [-3.51, 7.62, 36.15], [-0.47, 7.66, 36.14], [-1.96, 5.55, 35.23], [-2.03, 9.73, 35.25], [-4.51, 6.22, 34.37], [-3.51, 3.37, 34.35], [-2.0, 7.64, 33.38], [-4.01, 9.07, 33.38], [-5.51, 4.82, 32.48], [-2.52, 4.77, 32.48], [0.02, 8.36, 31.49], [-4.01, 6.93, 31.49], [-2.5, 9.07, 30.54], [-1.5, 6.21, 30.54], [-4.01, 4.8, 29.6], [-6.03, 6.22, 29.6], [-3.51, 7.64, 28.67], [-0.48, 7.65, 28.66], [-2.0, 5.51, 27.69], [-2.0, 9.78, 27.69], [-4.53, 6.23, 26.71], [-3.49, 3.39, 26.8], [-2.03, 7.62, 25.82], [-4.02, 9.07, 25.77], [-5.54, 4.74, 24.88], [-2.49, 4.88, 24.91], [-0.03, 8.33, 24.13], [-3.98, 6.94, 23.86], [-2.66, 9.06, 22.91], [-1.51, 6.28, 22.7], [-0.36, 8.33, 21.49], [-5.88, 6.2, 22.29]], "relaxed_positions_A": [[-2.01, 9.94, 7.05], [-4.03, 5.76, 8.28], [-2.02, 8.72, 8.34], [-4.03, 8.56, 8.38], [-2.01, 7.08, 9.71], [-2.01, 9.9, 9.87], [-4.03, 8.52, 11.22], [-2.02, 5.7, 11.2], [-4.03, 5.7, 11.18], [-2.02, 9.97, 12.63], [-2.02, 7.12, 12.63], [-4.03, 5.7, 14.06], [-2.02, 8.55, 14.06], [-4.03, 8.55, 14.06], [-2.03, 7.15, 15.47], [-6.05, 4.3, 15.46], [-4.07, 8.55, 16.94], [-2.01, 5.71, 16.88], [-4.04, 5.71, 16.91], [-2.08, 9.92, 18.24], [-2.02, 7.06, 18.36], [-3.96, 5.65, 19.66], [-2.09, 8.52, 19.76], [-4.05, 8.42, 19.84], [-6.11, 4.48, 21.1], [2.02, 4.24, 7.05], [-0.0, 0.06, 8.28], [2.01, 3.03, 8.34], [0.0, 2.86, 8.38], [-6.04, 7.08, 9.71], [2.02, 4.2, 9.87], [-0.0, 2.82, 11.22], [-6.05, 5.7, 11.2], [-0.0, 0.0, 11.18], [2.02, 4.27, 12.63], [-6.04, 7.12, 12.63], [0.0, 0.0, 14.06], [2.02, 2.85, 14.06], [0.0, 2.85, 14.06], [-6.04, 7.15, 15.5], [2.01, 4.32, 15.44], [0.02, 2.83, 16.97], [-6.05, 5.72, 16.92], [-8.06, 5.72, 16.87], [2.01, 4.23, 18.19], [-6.08, 7.02, 18.47], [-4.14, 11.18, 19.64], [-6.0, 8.27, 20.11], [0.02, 2.67, 20.12], [2.07, 4.41, 21.21], [-2.01, 4.24, 7.05], [-0.0, 5.76, 8.28], [-2.02, 3.03, 8.34], [-4.03, 2.86, 8.38], [2.02, 7.08, 9.71], [-2.01, 4.2, 9.87], [-0.0, 8.52, 11.22], [2.01, 5.7, 11.2], [-0.0, 5.7, 11.18], [-2.02, 4.27, 12.63], [-2.02, 1.42, 12.63], [0.0, 5.7, 14.06], [-2.02, 2.85, 14.06], [0.0, 8.55, 14.06], [-2.01, 1.47, 15.48], [-2.01, 4.31, 15.45], [0.01, 8.56, 16.93], [2.02, 5.71, 16.87], [0.01, 5.72, 16.85], [-1.95, 4.19, 18.24], [2.03, 7.05, 18.42], [0.07, 5.41, 19.55], [-2.02, 2.78, 19.9], [-4.05, 2.94, 19.6], [-1.97, 4.72, 21.1], [0.49, 4.69, 36.2], [-4.53, 10.42, 36.19], [-6.02, 8.32, 35.28], [1.97, 6.79, 35.29], [-0.52, 3.28, 34.41], [-7.57, 6.13, 34.4], [2.0, 4.71, 33.43], [-0.01, 6.13, 33.43], [-1.51, 1.88, 32.53], [-6.58, 7.54, 32.52], [-4.04, 11.12, 31.54], [-0.02, 4.0, 31.54], [1.5, 6.14, 30.59], [-5.56, 8.98, 30.59], [-0.02, 1.86, 29.65], [-2.03, 3.28, 29.65], [0.48, 4.71, 28.71], [-4.55, 10.41, 28.71], [-6.06, 8.27, 27.74], [2.0, 6.85, 27.74], [-0.53, 3.28, 26.78], [-7.56, 6.13, 26.77], [2.04, 4.75, 25.75], [-0.04, 6.1, 25.81], [-1.54, 1.77, 24.89], [-6.53, 7.58, 24.91], [-3.97, 11.15, 23.91], [0.03, 4.01, 23.99], [1.56, 6.07, 22.65], [-5.52, 9.08, 22.87], [-0.02, 1.99, 22.1], [-2.18, 3.38, 22.56], [-3.54, 7.54, 36.2], [-0.5, 7.57, 36.19], [-1.99, 5.47, 35.28], [-2.06, 9.64, 35.29], [-4.55, 6.13, 34.41], [-3.54, 3.28, 34.4], [-2.03, 7.56, 33.43], [-4.04, 8.98, 33.43], [-5.54, 4.73, 32.53], [-2.55, 4.69, 32.52], [-0.01, 8.27, 31.54], [-4.05, 6.85, 31.54], [-2.53, 8.99, 30.59], [-1.53, 6.13, 30.59], [-4.05, 4.71, 29.65], [-6.06, 6.13, 29.65], [-3.55, 7.55, 28.71], [-0.52, 7.56, 28.71], [-2.03, 5.42, 27.74], [-2.03, 9.69, 27.74], [-4.54, 6.14, 26.75], [-3.52, 3.29, 26.84], [-2.08, 7.53, 25.87], [-4.04, 9.01, 25.78], [-5.53, 4.66, 24.83], [-2.55, 4.8, 24.92], [-0.1, 8.21, 24.14], [-4.01, 6.87, 23.88], [-2.55, 8.96, 22.74], [-1.59, 6.09, 22.74], [-0.23, 7.9, 21.5], [-5.9, 6.22, 22.23]], "largest_force_eV_per_A": 0.073}, "notes_on_the_results": {"warnings": ["The joined cell has rearranged, moving an atom of Nb in Nb₃Pt by 2.6 Å, and another search could end elsewhere."]}, "run_times": ["structure search with the learned potential PET-MAD and D3 (139 atoms): 450 s on 16 vCPUs (Intel Xeon).", "r²SCAN+rVV10 relaxation of a slab in our DFT code, 7 runs (64 to 139 atoms): 77 to 732 s each on 16 vCPUs (AMD EPYC).", "r²SCAN+rVV10 single point of a slab in our DFT code, 3 runs (139 atoms): 345 to 497 s each on 60 vCPUs (Intel Xeon).", "r²SCAN+rVV10 single point of a slab in our DFT code, 4 runs (64 to 75 atoms): 83 to 157 s each on 16 vCPUs (AMD EPYC, Intel Xeon)."]}